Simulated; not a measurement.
{"formula": "FeS", "space_group": "Cmme", "property": "Bader charges", "method": {"name": "r²SCAN+rVV10, with Bader's analysis of the density", "program": "our DFT code", "known_error": "In our tests on over 100 crystals, our DFT code's and VASP's mean charges of an element differed by 0.01 e in the median, and by about 0.3 e at most, in perchlorates, where our DFT code's match a calculation with all the electrons."}, "notes": ["A Bader charge is not an oxidation state: in a salt it's usually smaller, and in an alloy it also counts how the atoms share the space.", "Our own script averages the atoms' charges, and gives any maximum of the density on a bond between two like atoms of a non-metal or metalloid to those atoms.", "The remaining notes are on the crystal's structure and ground state.", "In square sheets of Fe in tetrahedra, r²SCAN gives moments that are too large, and often a gap. Real crystals with such sheets are mostly metals, with smaller moments or, as in FeSe and LiFeAs, no magnetic order.", "r²SCAN+rVV10 can choose the wrong magnetic order, or give one to a crystal that really has none."], "caution": "The crystal's structure or ground state is in some doubt; see the notes after the results.", "values": {"mean_charges_e": {"Fe": 0.9, "S": -0.9}, "mean_basin_volumes_Å3": {"Fe": 11.8, "S": 24.9}}, "structure": {"cell": {"a": 5.303, "b": 5.51, "c": 5.025}, "sites": [["Fe", "4a", 0.25, 0, 0], ["S", "4g", 0, 0.25, 0.2506]], "relaxed_in": "r²SCAN+rVV10", "starting_structure": "a calculated one from the Open Quantum Materials Database"}, "ground_state": {"method": "r²SCAN+rVV10", "program": "our DFT code", "energy_above_hull_meV_per_atom": 0, "magnetic_order": "antiferromagnetic"}, "notes_on_the_results": {"notes": ["The remaining notes are on the crystal's structure and ground state.", "The crystal's relaxation moved far from the starting structure.", "The crystal's relaxation began in space group Cmce with 8 atoms in the primitive cell, and ended within 0.03 Å of the higher symmetry of space group Cmme."]}, "run_times": {"this_property": ["Our DFT code, r²SCAN+rVV10 single point with Bader charges (16 atoms, 144 k-points, spin-polarised): 37 s on 16 vCPUs (AMD EPYC)."]}}